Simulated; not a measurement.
{"formula": "CaAlTaO5", "space_group": "C2/c", "property": "point defect", "of": {"defect": "Al on Ca's site"}, "method": {"name": "r²SCAN supercell at one k-point, searched from several starting structures in PBEsol, relaxed in VASP, given its energies by single points in our DFT code, corrected for its size, and set against HSE06's band edges", "program": "VASP 6.6.1 for the supercells' structures, with our DFT code for their energies, our DFT code for the band edges and the permittivity, and pydefect 0.10.1 for the correction", "known_error": "This sort of defect wasn't checked systematically, but donors' levels deeper than 0.1 eV were 0.4 eV from measured ones on average, and anion vacancies' 0.6 eV; formation energies were 0.5 eV off for Schottky and Frenkel pairs, nearly all in halides, and a like calculation of neutral oxygen vacancies was 0.8 eV off. All those tests but the oxygen vacancies' had VASP's energies for the supercells, and not our DFT code's. The cells weren't relaxed again in our DFT code, which would usually change the energies only slightly. A capture's relaxation and emission peak are more sensitive to that."}, "notes": ["Charges from +1 to −1 were calculated, in a supercell of 80 atoms whose images lie 10.3 Å apart. There, at one mean-value k-point, away from Γ, VASP relaxed twelve defect structures with PBEsol, and then, with r²SCAN, the best at each charge that the defect held. A relaxation stops, often at its first step in the second functional, once it is predicted to gain under 4 meV more in the first or 8 meV in the second, and that gain is counted. One that runs out of steps may have up to 50 meV left. The size correction (after Kumagai and Oba) uses a static permittivity of 12 to 55 by axis.", "The remaining notes are on the crystal's structure and ground state.", "In a wide-gap oxide of Ti, V, Nb, Ta, Mo or W, the gap in r²SCAN is typically 0 to 15% below the measured edge of absorption, by our tests."], "caution": "Some of these results are doubtful; see the notes after them.", "values": {"host_band_gap_eV": 5.54, "stable_charges": [1, 0, -1], "transition_levels": [{"charges": "+1/0", "above_valence_band_eV": 4.59, "below_conduction_band_eV": 0.96}, {"charges": "0/-1", "above_valence_band_eV": 4.59, "below_conduction_band_eV": 0.95}], "formation_energy_with_fermi_level_at_valence_band_top_eV": {"+1": -1.98, "0": 2.6, "-1": 7.2}, "formation_energy_with_fermi_level_in_mid_gap_eV": 0.79, "growth_for_these_energies": {"favours_the_defect": "most", "chemical_potentials_from_elements_at_0_K_eV": {"Al": -1.5, "Ca": -2.53}, "in_equilibrium_with": ["the phases into which the crystal would decompose, in its place", "elemental Ta", "solid Al₂O₃ from the Materials Project", "solid CaTa₂O₆ from the Materials Project", "solid Ca₂AlTaO₆ from OQMD"]}, "opposite_growth": {"chemical_potentials_from_elements_at_0_K_eV": {"Al": -6.62, "Ca": -5.95}, "in_equilibrium_with": ["the phases into which the crystal would decompose, in its place", "O₂ gas at 1000 K and 1 bar", "solid Al₂O₃ from the Materials Project", "solid CaTa₂O₆ from the Materials Project", "solid Ca₂AlTaO₆ from OQMD"], "adds_to_formation_energy_eV": 1.71}, "unpaired_electrons": {"+1": 0, "0": 1, "-1": 0}, "capture_of_a_carrier": {"charge_before": 0, "captures": "hole", "zero_phonon_line_eV": 4.59, "relaxation_energy_eV": 1.39, "mean_phonon_energy_meV": 59, "huang_rhys_factor": 23.4, "classical_barrier_to_nonradiative_capture_eV": 1.85, "emission_peak_if_radiative_eV": 3.2, "emission_width_at_300_K_eV": 0.75}}, "structure": {"cell": {"a": 6.719, "b": 8.939, "c": 7.368, "beta": 114.4}, "sites": [["Ca", "4e", 0, 0.3325, 0.25], ["Al", "4e", 0, 0.6835, 0.25], ["Ta", "4a", 0, 0, 0], ["O", "4e", 0, 0.0744, 0.25], ["O", "8f", 0.1037, 0.2038, 0.6128], ["O", "8f", 0.1913, 0.4419, 0.9127]], "relaxed_in": "r²SCAN", "starting_structure": "a calculated one from the Materials Project"}, "ground_state": {"method": "r²SCAN", "program": "our DFT code", "energy_above_hull_meV_per_atom": 7, "magnetic_order": "none"}, "notes_on_the_results": {"notes": ["Aligned by the mean electrostatic potential, HSE06's valence-band top lies 0.76 eV below r²SCAN's, and its conduction-band bottom 0.31 eV above r²SCAN's, whose gap is 4.47 eV with the supercell's settings. These values leave out spin–orbit coupling, which narrows the ground state's gap by 0.05 eV. Unless it is said below, a deep level stays put while those edges move, so its depth changes by that edge's shift.", "The formation energies and levels are from single points in our DFT code with r²SCAN, at the same k-point, on the structures that VASP relaxed: the perfect cell's and the defect's at charges of +1, 0 and −1. The elements' energies are our DFT code's too, as the chemical potentials are. The structures, the spins, the orbitals that decide which states count and the relaxation that follows a capture are VASP's. So are r²SCAN's own gap and band edges above, and the energy by which the perfect crystal traps a carrier, which therefore compares only roughly with the energies here.", "At a charge of +1, it has 4 O at 1.80 to 1.83 Å, where Ca had 7 O at 2.31 to 2.72 Å (of which 3 O are now 3.38 to 3.66 Å away), and lies 1.1 Å off the site. At a charge of 0, with one unpaired electron and 78% of the atoms' spin on two Ta, it has 4 O at 1.80 Å, where Ca had 7 O at 2.31 to 2.72 Å (of which 3 O are now 3.51 to 3.67 Å away), and lies 1.1 Å off the site. At a charge of −1, it has 4 O at 1.76 to 1.80 Å, where Ca had 7 O at 2.31 to 2.72 Å (of which 3 O are now 3.57 to 3.70 Å away), and lies 1.1 Å off the site, and one O atom has moved 0.8 Å towards the defect's site.", "These energies put the crystal 7 meV per atom above its competing phases of other formulas, which is within the functional's error, so it is taken as level with them, which narrows the chemical potentials' range or fixes them.", "At a charge of 0 the defect can capture a hole from the valence-band top, which frees 4.59 eV. The atoms then move, by 5.4 amu^½ Å in mass-weighted distance, and give 1.39 eV to phonons, so the emission peaks at 3.20 eV. Of that relaxation, 0.39 eV is the correction for the cell's size, mostly for the ions' polarisation beyond it. The motion and its forces are only those within the cell. By the forces that set off that motion, the phonons' mean energy is 59 meV, and so the Huang–Rhys factor is 23. That makes the band 0.67 eV wide at half its height in the cold, and 0.75 eV at 300 K. The two states' parabolas cross 1.8 eV up, which is the classical barrier to capture without light. Any error in HSE06's gap passes into these energies. Stiff modes rule the phonons' mean energy, so the Huang–Rhys factor is a lower bound. The hole is taken from its band's edge, though by this method it first traps itself in this crystal, by 1.01 eV, which would lower the zero-phonon line by as much. In our tests in GaN, this method's emission peaks were 0.15 to 0.9 eV too low.", "O₂ is taken as no richer than at 1000 K and 1 bar, and all else is at 0 K. With the Fermi level less than 1.98 eV above the valence-band top its energy is below zero, so it would form until it had pushed the Fermi level back.", "The charge 0 is stable by only 0.01 eV, which is within this method's error, so it may not be stable at all. Only the nearest neighbours are listed, so longer bonds may be left out. In such a compound of Ta, HSE06's gap may be too wide as well as too narrow, and the levels' depths err with it. The edges' error also passes into the formation energies of charged states, and of those with a shallow or localised carrier."]}, "run_times": {"this_property": ["Our DFT code, r²SCAN single point (16 atoms, 48 k-points): 11 s on 4 vCPUs (Intel Xeon Platinum 8488C).", "Our DFT code, HSE06 single point with band energies (16 atoms, 30 k-points, bands at 2 k-points): 37 s on 16 vCPUs (AMD EPYC).", "Our DFT code, r²SCAN single point with band energies (16 atoms, 96 k-points, bands at 4 k-points): 16 s on 4 vCPUs (AMD EPYC).", "Our DFT code, r²SCAN DFPT Γ-point phonons, permittivity and Born charges with their ground state (16 atoms, 48 k-points, further k-points of its own for the field's response): 32 s on 16 vCPUs (AMD EPYC).", "pydefect, finite-size charge corrections, 12 runs: 3 s each on 4 vCPUs (AMD EPYC), summing to 36 s.", "Our DFT code, r²SCAN single point, 4 runs (80 atoms, 1 k-point): from 22 s (charged cell) to 47 s on 4 vCPUs (Intel Xeon), summing to 2.3 min.", "Its runs, timed or not, include those on the perfect crystal, and any on an element, but not those behind its hull of competing phases."]}}